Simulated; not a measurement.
{"formula": "NH4Br", "space_group": "P-43m", "property": "electric field gradients and quadrupole couplings", "method": {"name": "r²SCAN+rVV10", "program": "dft", "known_error": "In our tests on 74 crystals, 83 quadrupole couplings of various elements lay typically 10% from the measured ones, and within 25% four times in five, though small ones can be far off."}, "notes": ["The gradients are for atoms at rest. Vzz is the tensor's principal value of largest size. A coupling is the size of eQVzz/h, for the isotope's tabulated quadrupole moment Q (Stone, IAEA, INDC(NDS)-0833, 2021).", "Our tests had no ²H, and no ¹⁴N in a molecule. Where water or a CH₃, NH₃ or NH₄ group turns, a measured coupling is an average, and can be far smaller.", "The remaining notes are on the crystal's structure and ground state.", "In a crystal of molecules, the gap in r²SCAN+rVV10 was typically 35 to 45% narrower than by G₀W₀ in our tests."], "values": {"sites": {"N": {"Vzz_1e21_V_per_m2": 0.0}, "H": {"Vzz_1e21_V_per_m2": 2.85, "asymmetry": 0.0, "Vzz_axis": "along ⟨111⟩ (towards a neighbouring N)", "isotope": "2H", "quadrupole_coupling_size_MHz": 0.197, "highest_NQR_line_MHz": 0.147}, "Br": {"Vzz_1e21_V_per_m2": 0.0}}}, "structure": {"cell": {"a": 3.985}, "sites": [["N", "1a", 0, 0, 0], ["H", "4e", 0.1496, 0.1496, 0.1496], ["Br", "1b", 0.5, 0.5, 0.5]], "relaxed_in": "r²SCAN+rVV10", "starting_structure": "a measured one, of the deuterated compound, from the Crystallography Open Database"}, "ground_state": {"method": "r²SCAN+rVV10", "program": "dft", "energy_above_hull_meV_per_atom": 0, "magnetic_order": "none"}, "notes_on_the_results": {"notes": ["Among the atoms of H, Vzz lies along 4 different directions."]}, "run_times": {"this_property": ["r²SCAN+rVV10 single point with electric field gradients (6 atoms, 686 k-points): 3 s on 4 vCPUs (AMD EPYC)."]}}